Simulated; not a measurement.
{"formula": "Ti3Pd2Sn3", "space_group": "P-62m", "property": "band gap", "method": {"name": "HSE06, without phonons or spin–orbit coupling", "program": "dft", "known_error": "In our tests HSE06 closed several narrow gaps, of up to 0.3 eV, and an optical one of 0.75 eV. A zero can also be false where the real crystal has a lower symmetry."}, "caution": "The crystal's structure or ground state is in some doubt; see the notes after the results.", "structure": {"cell": {"a": 7.498, "c": 3.014}, "sites": [["Ti", "3f", 0.3737, 0, 0], ["Pd", "2d", "1/3", "2/3", 0.5], ["Sn", "3g", 0.7373, 0, 0.5]], "relaxed_in": "r²SCAN", "starting_structure": "a calculated one from the Alexandria database"}, "values": {"band_gap_eV": 0.0}, "ground_state": {"method": "r²SCAN", "program": "dft", "energy_above_hull_meV_per_atom": 110, "band_gap_eV": 0.0, "band_gap_with_spin_orbit_eV": 0.0, "magnetic_order": "antiferromagnetic"}, "notes_on_the_results": {"notes": ["HSE06's result is from a start with a U on the d or f orbitals (but none in the result), which ends 3 meV per atom below the usual start, with no atom moved.", "The remaining notes are on the crystal's structure and ground state.", "DFT often gives a metal weak moments that the real one lacks, so this one's may not be real."]}, "run_times": {"this_property": ["HSE06 single point with band energies, 2 runs (16 atoms, 72 k-points, bands at 13 k-points, spin-polarised): 5.0 to 6.0 min each on 16 vCPUs (AMD EPYC).", "HSE06 single point (16 atoms, 72 k-points, spin-polarised): 1.7 min on 16 vCPUs (AMD EPYC).", "Together these used 3.4 vCPU-hours."]}}